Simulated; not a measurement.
{"formula": "Pd5TlP", "space_group": "P4/mmm", "property": "electric field gradients and quadrupole couplings", "method": {"name": "r²SCAN", "program": "dft", "known_error": "In our tests on 74 crystals, 83 quadrupole couplings of various elements lay typically 10% from the measured ones, and within 25% four times in five, though small ones can be far off."}, "notes": ["The gradients are for atoms at rest. Vzz is the tensor's principal value of largest size. A site's number counts its element's sites in the structure's order.", "Spin–orbit coupling is left out, which can move the gradients at and beside Tl. In our tests it moved some heavy elements' by next to nothing, and Bi's in Bi₂Se₃ by over half.", "We haven't compared a gradient at Tl with measurement, so the known error doesn't cover it."], "caution": "Some of these results are doubtful; see the notes after them.", "structure": {"cell": {"a": 3.964, "c": 7.068}, "sites": [["Pd", "1a", 0, 0, 0], ["Pd", "4i", 0, 0.5, 0.3034], ["Tl", "1c", 0.5, 0.5, 0], ["P", "1b", 0, 0, 0.5]], "relaxed_in": "r²SCAN", "starting_structure": "a calculated one from the Materials Project"}, "values": {"sites": {"Pd1": {"Vzz_1e21_V_per_m2": null}, "Pd2": {"Vzz_1e21_V_per_m2": null}, "Tl": {"Vzz_1e21_V_per_m2": 2.3, "asymmetry": 0.0}, "P": {"Vzz_1e21_V_per_m2": -0.07, "asymmetry": 0.0, "Vzz_axis": "along c"}}}, "ground_state": {"method": "r²SCAN", "program": "dft", "energy_above_hull_meV_per_atom": 0, "magnetic_order": "none"}, "notes_on_the_results": {"notes": ["In 10²¹ V/m², Vzz comes out as −4.76 (asymmetry 0.00) at Pd1 and −1.05 (asymmetry 0.32) at Pd2. That isn't given as a value, since it's what is left of large parts that cancel, on which our codes have disagreed.", "At P, a coarser mesh of k-points changes the gradient by 12%.", "By Löwdin's projections, P's p orbital along the axis of Vzz holds 1.20 electrons, and the two across it 1.18 each on average. These counts move charge from anions to cations, so they compare only between sites with like neighbours, and to about 0.03 electron. In our tests an imbalance of under 0.2 electron followed the gradient poorly.", "At Tl, a coarser mesh of k-points may change the gradient by up to a quarter, or by 0.04 × 10²¹ V/m² where it is small."]}, "run_times": {"this_property": ["r²SCAN single point with electric field gradients (7 atoms, 3,584 k-points): 13 s on 16 vCPUs (AMD EPYC).", "r²SCAN single point with electric field gradients (7 atoms, 1,690 k-points): 18 s on 4 vCPUs (AMD EPYC).", "r²SCAN single point (7 atoms, 810 k-points): 19 s on 4 vCPUs (AMD EPYC).", "Together these used 5.9 vCPU-minutes."]}}